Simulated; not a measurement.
{"formula": "Sr5Zn5Ga2", "space_group": "C2/m", "property": "optical response and colour of a metal", "method": {"name": "r²SCAN", "program": "dft", "known_error": "In our tests on 21 metals, its reflectance near 633 nm missed the measured one by 4 percentage points in the median, but by 19 to 28 in copper, TiN and AuAl₂, and in an earlier test by 38 in VN."}, "notes": ["The spectrum is that of independent particles, without local fields or spin–orbit coupling. The free electrons' damping isn't calculated, but taken as 0.1 eV. The transitions between bands are smeared by 0.1 eV, and their lifetimes, which would smooth peaks and dips, are left out.", "A reflectance is a flat surface's at normal incidence, and the colour is that of its mirror reflection in daylight. They and ε are means over polarisations. The film is free-standing and has that mean ε, and the sunlight is AM1.5G. The sphere is far smaller than the wavelength, and a value for a range is a mean over photon energy. The dip is the lowest clear local minimum from 390 to 750 nm, and its place is only rough.", "The lowest plasmon is taken as the first energy at which ε₁ rises through zero with an ε₂ under 2, or under 5 if that zero is sharp. The strongest peak of energy loss can lie far higher. Over 8 eV ε₁ often grazes zero, so the plasmon can be many eV wide, and another zero could have counted. Its energy hasn't been tested against measurement."], "values": {"unscreened_plasma_energy_of_free_electrons_eV": 3.19, "least_unscreened_plasma_energy_over_polarisations_eV": 3.09, "polarisation_of_plasmon_and_onset": "none, as they are those of the mean ε", "lowest_plasmon_eV": 10.6, "interband_onset_eV": null, "reflectance_percent": {"450 nm": 47, "550 nm": 53, "633 nm": 64, "650 nm": 65}, "permittivity_at_633_nm": {"ε1": -7.7, "ε2": 9.5}, "dip_in_reflectance": {"wavelength_nm": 460, "reflectance_percent": 47}, "interband_ε2": {"0.5 eV": 63, "0.75 eV": 38, "1 eV": 30, "1.25 eV": 22, "1.5 eV": 18, "2 eV": 8.9, "3 eV": 6.7, "5 eV": 3.2}, "plasmonic_quality_−ε1/ε2_at_633_nm": 0.8, "colour_CIELAB": {"L*": 79, "a*": 6, "b*": 7, "C*": 9}, "sunlight_absorbed_by_an_opaque_piece_percent": 38, "daylight_through_a_10_nm_film_percent": 44, "width_of_hyperbolic_range_eV": 0.0, "absorption_of_a_small_sphere_in_water_um2_per_um3": {"400 to 700 nm": 33, "700 to 1350 nm": 6.1}, "mean_interband_ε2_from_800_to_2500_nm": 32}, "structure": {"cell": {"a": 16.502, "b": 4.456, "c": 12.479, "beta": 132.06}, "sites": [["Sr", "2a", 0, 0, 0], ["Sr", "4i", 0.1067, 0, 0.4175], ["Sr", "4i", 0.1967, 0, 0.8179], ["Zn", "2d", 0, 0.5, 0.5], ["Zn", "4i", 0.2521, 0, 0.326], ["Zn", "4i", 0.4515, 0, 0.1552], ["Ga", "4i", 0.3461, 0, 0.737]], "relaxed_in": "r²SCAN", "starting_structure": "a calculated one from the Alexandria database"}, "ground_state": {"method": "r²SCAN", "program": "dft", "energy_above_hull_meV_per_atom": 78, "magnetic_order": "none"}, "notes_on_the_results": {"notes": ["The free electrons' plasma energy is 3.19 eV (3.3 along b, 3.2 at 13° from c and 3.1 at 55° from a). With the transitions between bands, the lowest plasmon lies at 10.60 eV, where the mean ε₁ rises through zero and ε₂, with the free electrons' part, is 0.45.", "The mean ε₂ of the transitions between bands is already over 1 at 0.3 eV, the lowest energy that is looked at, so no onset is given. A clear window, in which it stays under 1 just above the plasmon, is looked for only where the plasmon lies under 5 eV.", "At 633 nm, depending on the polarisation, the reflectance runs from 57 to 67%, a contrast of 10 points.", "The absorption of a small sphere of it in water has no strong, clear peak between 0.5 and 5 eV, but rises to 107 μm² per μm³ by 5 eV. The sphere's plasmon needs ε₁ near −3.5 and a small ε₂.", "From 3.28 eV to 3.68 eV, ε₁ is negative for one polarisation and positive for another, and that is the widest of several such stretches. But to count as hyperbolic it has to be larger in size than ε₂ in both, and no such range is 0.05 eV wide. Within that stretch it comes nearest at 3.40 eV, where ε is −2.3 + 4.3i at 54° from a and 1.0 + 4.5i at 12° from c."]}, "run_times": {"this_property": ["r²SCAN single point with independent-particle optics (12 atoms, 180 k-points, 90-point k-mesh for the optics, 188 bands, k·p interpolation between the k-points): 36 s on 16 vCPUs (Intel Xeon)."]}}